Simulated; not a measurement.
{"formula": "KLaIn2Br6", "space_group": "R3", "property": "spin–orbit splittings at the band edges", "method": {"name": "r²SCAN with spin–orbit coupling", "program": "dft", "known_error": "In our tests on 11 semiconductors with no atom heavier than tellurium, r²SCAN's split-off energies were typically 5% under the measured ones (in Carrier and Wei, arXiv:cond-mat/0403409), while its gaps are usually too narrow, and its spin splittings have had only one test against measurement (Sakano et al., arXiv:1205.3005)."}, "notes": ["The bands, and so the gap, were made self-consistent with spin–orbit coupling, with no atom moved.", "Coordinates of k are in the reciprocal axes of the conventional cell.", "The remaining notes are on the crystal's structure and ground state.", "The gap of a halide in r²SCAN+rVV10 is typically 25 to 35% too narrow, by our tests."], "caution": "The crystal's structure or ground state is in some doubt; see the notes after the results.", "structure": {"cell": {"a": 8.29, "c": 18.925}, "sites": [["K", "3a", 0, 0, 0], ["La", "3a", 0, 0, 0.4824], ["In", "3a", 0, 0, 0.2589], ["In", "3a", 0, 0, 0.7739], ["Br", "9b", -0.0063, 0.3938, 0.2216], ["Br", "9b", 0.0655, 0.6695, 0.0463]], "relaxed_in": "r²SCAN+rVV10", "starting_structure": "a calculated one from the Alexandria database"}, "values": {"r²SCAN_gap_without_the_coupling_eV": 3.26, "r²SCAN_gap_with_the_coupling_eV": 3.17, "valence_top_at": "near k = (0, 0, 0.5)", "conduction_bottom_at": "near k = (0.5, −0.25, 1.12)", "valence_spin_splitting_meV": 21, "valence_spin_splitting_coefficient_α_eV_Å": 0.09, "conduction_spin_splitting_meV": 22}, "ground_state": {"method": "r²SCAN+rVV10", "program": "dft", "energy_above_hull_meV_per_atom": 81, "magnetic_order": "none"}, "notes_on_the_results": {"notes": ["Without the coupling, neither edge is a threefold level that lies clear of the other bands, so no split-off energy is given.", "Spins at the valence edge: the band's two branches lie 21 meV apart. The edge lies 0.166 Å⁻¹ from Γ, where time reversal makes them meet, and 6.3 meV higher than the band there. Near Γ they part by 2αk, with a linear coefficient α of 0.09 eV Å across [0 0 1] and 0.06 along it. The spins mix Rashba's pattern with a radial one. Their component along any one axis makes up at most 40% of their squared length, with each direction of k weighted by its splitting squared. Rashba's pattern makes up 70% of the spins' squared length, with the same weights.", "Spins at the conduction edge: the band's two branches lie 22 meV apart. The edge is a valley away from the k-points at which time reversal makes them meet, so it has no linear coefficient. Of such points the band comes nearest to the edge at the zone-boundary point k = (0, 0.5, 1), 13 meV higher, near which its branches part by 2αk, with α of 0.07 eV Å roughly across [0 3 1] and next to nothing along it.", "The remaining notes are on the crystal's structure and ground state.", "The crystal's relaxation moved far from the starting structure."]}, "run_times": {"this_property": ["r²SCAN single point, 2 runs (10 atoms): 10 s (3×3×3 k-mesh) and 23 s (5×5×5 k-mesh) on 4 vCPUs (Intel Xeon).", "r²SCAN single point with band energies, 2 runs (10 atoms, 3×3×3 k-mesh): 20 s (bands at 19 k-points) and 37 s (bands at 47 k-points) on 4 vCPUs (Intel Xeon).", "r²SCAN+SOC single point with band energies (10 atoms, 3×3×3 k-mesh, with a search for the band edges over many further k-points): 41 s on 16 vCPUs (Intel Xeon).", "Together these used 17 vCPU-minutes."]}}